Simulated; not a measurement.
{"formula": "RbV3O6(SeO3)2", "space_group": "P6_3", "property": "elastic stiffness", "method": {"name": "r²SCAN, from the stresses under strains of about 1% with the atoms relaxed, at 0 K", "program": "dft", "known_error": "In our tests of r²SCAN on semiconductors and insulators without moments, the bulk modulus was typically 6% from the measured one (167 crystals), and the shear modulus 4%, mostly too high (57)."}, "notes": ["The constants are the independent ones, in Voigt's notation, with x along a and y in the plane of a and b.", "The first three moduli are a polycrystal's, as Hill's means of Reuss's and Voigt's bounds, and they give the sound speeds and the Debye temperature. The hydrostatic bulk modulus is a single crystal's, in the limit of zero pressure. The minimum conductivity is Cahill's estimate of what vibrations alone would carry in the same solid fully disordered, at high temperature, and isn't the crystal's.", "An elastically stable crystal can still have unstable vibrations.", "The remaining notes are on the crystal's structure and ground state.", "In a chromate or an alkali metal's vanadate, the gap in r²SCAN can be too wide, as four were by 15 to 23% in our tests."], "structure": {"cell": {"a": 7.095, "c": 11.555}, "sites": [["Rb", "2b", "1/3", "2/3", 0.0123], ["V", "6c", 0.122, 0.3334, 0.6868], ["Se", "2a", 0, 0, 0.4075], ["Se", "2b", "1/3", "2/3", 0.4622], ["O", "6c", 0.0811, 0.5386, 0.7129], ["O", "6c", 0.1183, 0.8668, 0.8434], ["O", "6c", 0.1228, 0.8705, 0.1547], ["O", "6c", 0.199, 0.7832, 0.525]], "relaxed_in": "r²SCAN", "starting_structure": "a measured one from the Crystallography Open Database"}, "values": {"bulk_modulus_GPa": 40.9, "shear_modulus_GPa": 22.4, "young_modulus_GPa": 56.9, "poisson_ratio": 0.27, "elastically_stable": true, "elastic_constants_GPa": {"C11": 101, "C12": 51.1, "C13": 18.8, "C33": 41.5, "C44": 20.0}, "density_g_per_cm3": 3.88, "hydrostatic_bulk_modulus_GPa": 35.1, "bulk_modulus_bounds_GPa": [35.1, 46.7], "shear_modulus_bounds_GPa": [21.7, 23.2], "universal_anisotropy_index": 0.7, "bulk_over_shear_modulus": 1.82, "young_moduli_along_x_y_z_GPa": [72.5, 72.5, 36.8], "linear_compressibilities_along_x_y_z_per_TPa": [4.06, 4.06, 20.4], "longitudinal_sound_speed_km_per_s": 4.27, "transverse_sound_speed_km_per_s": 2.41, "mean_sound_speed_km_per_s": 2.68, "debye_temperature_K": 331, "minimum_lattice_thermal_conductivity_W_per_m_K": 0.87}, "ground_state": {"method": "r²SCAN", "program": "dft", "energy_above_hull_meV_per_atom": 0, "magnetic_order": "none"}, "run_times": {"this_property": ["r²SCAN relaxation in a fixed cell for the elastic constants, 5 runs (36 atoms, 48 k-points): from 14 s (1 step) to 2.0 min (7 steps) on 16 vCPUs (AMD EPYC), summing to 5.2 min."]}}